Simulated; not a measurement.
{"formula": "FeGa2SnO6", "space_group": "P1", "property": "magnetic ordering temperature, exchange couplings and magnons", "method": {"name": "r²SCAN+U (U = 2.5 eV on Fe) fit to collinear orders' energies, with a classical Monte Carlo", "program": "The DFT code and UppASD 6.0.2", "known_error": "On oxides and fluorides with a U it was mostly too low, and came within a quarter of the measured ordering temperature for 7 of 9 in our first test but only 1 of 11 in a second, where it gave 0.1 to 2 times the measured one, and it was far too high for a ferromagnetic iodide."}, "notes": ["These values belong to the calculated collinear order, which may well not be the real one, and another order would have others.", "The couplings are from the energies of collinear orders, with the relaxed crystal held. 38 runs were made, in cells of up to 40 atoms. The k-meshes have 48 to 108 points.", "The model leaves out anisotropy, which can hold a collinear order against a small gain.", "The Curie–Weiss temperature is much rougher than an ordering temperature, and can have the wrong sign where couplings compete.", "A coupling's neighbours are the number of such pairs that an atom of its first site has, on average.", "With the same couplings, quantum spins S would have mean-field and Curie–Weiss temperatures (S + 1)/S times as large as these classical ones.", "With a U the couplings and magnons may still be too strong. Classical spins order too low, which can hide that in the temperature.", "The values leave out spin–orbit coupling.", "The remaining notes are on the crystal's structure and ground state.", "In our tests on oxides, the gap in r²SCAN with a U missed measured ones by 0.5 eV on average, and was about as often too wide as too narrow.", "r²SCAN+U can choose the wrong magnetic order, or give one to a crystal that really has none."], "caution": "Some of these results are doubtful; see the notes after them.", "structure": {"cell": {"a": 5.134, "b": 5.171, "c": 5.454, "alpha": 117.47, "beta": 90.78, "gamma": 119.6}, "sites": [["Fe", "1a", 0, 0, 0], ["Ga", "1a", 0.2194, 0.4337, 0.6461], ["Ga", "1a", 0.7201, 0.4366, 0.1453], ["Sn", "1a", 0.5096, 0.0122, 0.5159], ["O", "1a", 0.1001, 0.5277, 0.3406], ["O", "1a", 0.3372, 0.2508, 0.8301], ["O", "1a", 0.4271, 0.24, 0.3302], ["O", "1a", 0.5888, 0.9072, 0.8305], ["O", "1a", 0.8188, 0.9097, 0.3389], ["O", "1a", 0.9246, 0.4998, 0.8301]], "relaxed_in": "r²SCAN+U (U = 2.5 eV on Fe)", "starting_structure": "a calculated one from the Alexandria database"}, "values": {"curie_temperature_K": null, "mean_field_temperature_K": null, "curie_weiss_temperature_K": 0.64, "model_keeps_the_order": false, "magnon_bandwidth_meV": null, "mean_spins_with_what_they_induce_μB": {"Fe": 4.0}, "chief_couplings": [{"pair": "Fe–Fe", "distance_Å": 5.13, "neighbours": 2, "J_meV": 0.06}, {"pair": "Fe–Fe", "distance_Å": 5.18, "neighbours": 2, "J_meV": 0.14}, {"pair": "Fe–Fe", "distance_Å": 5.18, "neighbours": 2, "J_meV": 0.08}, {"pair": "Fe–Fe", "distance_Å": 5.46, "neighbours": 2, "J_meV": -0.19}, {"pair": "Fe–Fe", "distance_Å": 5.46, "neighbours": 2, "J_meV": 0.15}, {"pair": "Fe–Fe", "distance_Å": 5.52, "neighbours": 2, "J_meV": -0.11}, {"pair": "Fe–Fe", "distance_Å": 7.44, "neighbours": 2, "J_meV": 0.01}, {"pair": "Fe–Fe", "distance_Å": 7.6, "neighbours": 2, "J_meV": 0.0}, {"pair": "Fe–Fe", "distance_Å": 8.91, "neighbours": 2, "J_meV": -0.02}, {"pair": "Fe–Fe", "distance_Å": 8.93, "neighbours": 2, "J_meV": -0.03}, {"pair": "Fe–Fe", "distance_Å": 8.99, "neighbours": 2, "J_meV": -0.02}, {"pair": "Fe–Fe", "distance_Å": 9.13, "neighbours": 2, "J_meV": 0.0}]}, "ground_state": {"method": "r²SCAN+U", "program": "dft", "energy_above_hull_meV_per_atom": 63, "magnetic_order": "ferromagnetic", "kind_of_order_is_decided_in_this_method": false}, "notes_on_the_results": {"notes": ["They are fitted to E = −Σ J e·e over pairs of unit vectors, so a positive J favours parallel spins. There are 16 couplings, out to 9.1 Å, which take in those of longer bonds. Of the couplings, 4 are too small to tell from none, and taken as none. The fit has no separate term for one bond within that reach, at 9.15 Å, so its coupling is either missing or taken in by others. The fit misses the energies by 0.00 meV per spin, where those energies span 0.98 meV per spin. One of the orders lies 0.29 meV per spin below the calculated order.", "All of one atom's couplings add up to: Fe +0.16 meV.", "Cooled in UppASD, the model ends in a spiral with a period of about 11 Å, 0.33 meV per spin below this order. That gain is 80.3% of the cooled state's energy. In that state the Fe–Fe pairs at 5.46 Å that are parallel in this order have a mean cosine of −0.32, and the Fe–Fe pairs at 5.52 Å that are parallel in this order have a mean cosine of −0.86.", "In a classical Monte Carlo (UppASD) the cooled state orders at 1.9 K, against 3.2 K in mean field. Since that state isn't the collinear order that was calculated, neither of its temperatures is given as a value.", "The remaining notes are on the crystal's structure and ground state.", "The magnetic order is undecided, since the lowest states are too close to rank with confidence.", "The gap depends on the order: in r²SCAN+U and on the same k-points, another state, with opposed spins and no net moment, has a gap that is 0.07 eV wider."]}, "run_times": {"this_property": ["r²SCAN+U single point, 38 runs (spin-polarised): from 23 s (20 atoms, 90 k-points) to 1.9 min (40 atoms, 60 k-points) on 16 vCPUs (AMD EPYC), summing to 32 min.", "UppASD, classical Heisenberg Monte Carlo temperature scan with the model's ground state (1 spin and 12 couplings per cell, supercells of some thousands of spins): 46 s on 16 vCPUs (AMD EPYC).", "Together these used 8.6 vCPU-hours."]}}